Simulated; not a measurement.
{"film": "amorphous In–Ga–Zn oxide (In:Ga:Zn = 4:2:3)", "defect": "an oxygen vacancy", "method": "Plane-wave PAW DFT in VASP 6.6.1, with the potentials In_d, Ga_d_GW, Zn, O and H, at 450 eV, in a periodic amorphous cell of about 72 metal atoms, made self-consistent at the one k-point (¼, ¼, ¼). Each run begins with a rough one in PBEsol, which in a charged cell gives a BRMIX warning, as it starts from neutral atoms. Every run is a single point at a structure that r²SCAN relaxed in our DFT code, in a cell that a learned potential had quenched. A defect's structure is a minimum from a search about one site. It needn't be the lowest there, nor its charge the stable one. The cell has one defect for about 100 O, and a uniform background cancels any charge. Its O are matched to the perfect film's by the least movement, which also names any vacant site, and a distance from the defect is from the nearest of that site and its H. r²SCAN and LAK are meta-GGAs, and HSE06 is a screened hybrid. A quadrupole coupling, as NMR sees it, is C_Q = eQV_zz/h, where V_zz is the largest principal value in size of the electric field gradient at the nucleus, with the atoms at rest and no spin. η is that tensor's asymmetry, from 0 to 1, and near 1 the sign of C_Q means little. Q is 2.85783 for ²H, −25.58 for ¹⁷O, 772 for ¹¹⁵In, 107 for ⁷¹Ga and 122 for ⁶⁷Zn, in mb (Pyykkö, Mol. Phys. 116, 1328, 2018), the last good to 8%. The cores are frozen, so their polarisation is left out. The atoms described are any H, any hydroxyl's O, the nearest metal to any H on metal and, where electrons are trapped, the nearby metal or pair of metals whose spheres gain most s electrons in r²SCAN. Beside an H, those must also match the metals that hold the electrons in our DFT code. If that leaves no O or no metal, the most changed one is added, which is that within 4 Å whose 1s level the defect moves most, up or down. In, Ga and Zn count as bonded to O within 2.65, 2.35 and 2.5 Å, and to H within 2.45, 2.2 and 2.25, and H to O within 1.3.", "film's_making": "The film is modelled by 6 cubic, periodic and stoichiometric cells of 168 atoms, with no surface and no hydrogen of their own. A learned potential cooled each from a melt, at 10 K/ps from 1,900 to 700 K, at no pressure. 2 more of this film's cells were dropped for beginning to crystallise. r²SCAN relaxed the cells to zero pressure, though a cube keeps a shear stress of about 1 GPa, and aged them: it put a vacancy (neutral, and +2) or a proton at each O, or a hydride beside each metal atom, relaxed, undid that and relaxed again, and kept any form that was over 0.04 eV lower with no O–O or metal–metal bond. A wider search can still find lower ones. A sputtered or ALD film isn't made so, and its structure may differ.", "known_errors": "Against PySCF's r²SCAN with all electrons in 11 small molecules, the gradients at In, Ga and Zn were on average 10 to 12% too small with the usual potentials, and 2 to 4% with semicore ones, which free the next s and p shells. With either they were about 4% too small at O, and 3% too large at H. In four cells of amorphous InGaZnO₄, semicore potentials raised In's by 10%, Ga's by 9% and Zn's by 4%. No value here is corrected for that. In five defects' cells with the usual potentials, a cutoff of 600 eV or four k-points moved an element's in r²SCAN by under 1% on average. No larger cell was tried, and no second code has repeated a film.", "lab_check": "Against seven measured couplings of Zn, Ga and O in crystalline oxides and hydroxides, r²SCAN's median miss was 20%, which misses our bar of 15%, LAK's 20% and HSE06's 18%. r²SCAN's were 20 to 26% too small at three Ga, 43% at the one Zn, and up to 17% too large at three O. With semicore potentials, which we tried afterwards, its median miss was 18%. We found none at In or H, or in a film.", "series": "Quadrupole couplings: oxygen vacancies in amorphous In–Ga–Zn oxide (In:Ga:Zn = 4:2:3)", "cell": {"name": "cell 3, site 147", "atoms_with_no_defect": "In32 Ga16 Zn24 O96", "side_Å": 13.0, "film's_density_g/cm³": 6.04}, "charge": "+2", "metals_about_the_vacant_site_in_the_perfect_film": "InGaZn", "atoms_within_4_Å_of_the_defect_or_described_below,_by_their_numbers_in_this_cell,_xyz_in_Å": "the vacant site: 0.00 0.00 0.00; O 152: -1.87 0.13 0.77; Zn 68: -0.76 1.72 0.92; Ga 41: -1.94 -1.44 -0.11; In 23: 2.09 -0.05 -1.34; O 119: 2.33 0.85 0.52; In 4: 1.53 -0.01 2.54; Zn 64: -1.15 0.72 -2.65; O 122: -2.20 -0.77 -1.88; O 134: 0.02 1.39 2.68; O 130: 0.29 3.06 0.17; O 83: 0.83 0.49 -2.93; O 142: -0.96 -2.91 -0.71; O 154: 2.16 -2.10 -1.25; O 126: 0.36 -1.54 3.29; O 163: 2.91 -1.45 1.96; O 132: -1.51 2.54 -2.38; Zn 48: -3.51 1.26 0.95; O 133: -2.40 2.55 1.80; In 9: 2.30 3.16 0.60", "nuclei": [{"nucleus": "¹⁷O of atom 119", "is": "the most changed O within 4 Å", "neighbours_(and_how_many_O_each_metal_has)": "Zn at 2.02 Å (5 O), In at 2.09 Å (4 O), In at 2.32 Å (5 O), In at 2.33 Å (5 O)", "from_the_defect_Å": 2.53, "in_the_perfect_film": "Zn at 1.95 Å (5 O), In at 2.14 Å (5 O), In at 2.26 Å (5 O), In at 2.28 Å (5 O)", "moved_from_there_Å": 0.21, "in_the_perfect_film_in_r²SCAN": {"C_Q_MHz": -2.16, "η": 0.68}, "C_Q_MHz": {"r²SCAN": -3.67, "LAK": -3.5, "HSE06": -3.85}, "η": {"r²SCAN": 0.41, "LAK": 0.45, "HSE06": 0.36}}, {"nucleus": "¹¹⁵In of atom 23", "is": "the most changed metal within 4 Å", "neighbours": "O at 2.06, 2.09, 2.09 and 2.13 Å; nearest metal Zn at 3.20 Å", "from_the_defect_Å": 2.48, "in_the_perfect_film": "O at 2.08, 2.12, 2.14, 2.18 and 2.29 Å; nearest metal Zn at 3.30 Å", "moved_from_there_Å": 0.3, "in_the_perfect_film_in_r²SCAN": {"C_Q_MHz": -101, "η": 0.87}, "C_Q_MHz": {"r²SCAN": 166, "LAK": 164, "HSE06": 181}, "η": {"r²SCAN": 0.55, "LAK": 0.55, "HSE06": 0.53}}], "other_atoms_within_4_Å": {"columns": "the atom (and its neighbours), its distance from the defect in Å, C_Q in MHz in the perfect film in r²SCAN, the same here in r²SCAN, LAK and HSE06, and η here in r²SCAN", "rows": ["O 152 (GaZn2) 2.03 -4.66 5.47 5.21 5.56 0.37", "Zn 68 (4 O) 2.10 18.1 -22.7 -22.8 -24.1 0.69", "Ga 41 (4 O) 2.42 14.3 31.2 31.0 32.2 0.53", "In 4 (5 O) 2.97 321 277 273 291 0.96", "Zn 64 (4 O) 2.97 26.1 27.1 27.7 27.9 0.66", "O 122 (InGaZn2) 2.99 -1.30 -2.52 -2.43 -2.61 0.89", "O 134 (In2Zn2) 3.02 -2.54 2.42 2.21 -2.61 0.97", "O 130 (In2Zn) 3.08 4.84 5.39 4.94 5.63 0.21", "O 83 (In2Zn2) 3.08 -2.08 -2.92 -2.72 -3.14 0.97", "O 142 (InGa2) 3.15 4.97 3.69 3.50 3.83 0.92", "O 154 (In2Zn) 3.26 5.54 5.71 5.21 5.98 0.40", "O 126 (In3) 3.65 4.18 4.22 3.72 4.60 0.20", "O 163 (In3Zn) 3.79 4.30 3.94 3.72 4.15 0.23", "O 132 (InZn2) 3.79 -3.50 -3.74 -3.46 -3.97 0.84", "Zn 48 (4 O) 3.85 15.6 20.7 21.1 21.2 0.74", "O 133 (InZn3) 3.94 2.40 -2.77 -2.70 -2.78 0.81", "In 9 (5 O) 3.96 -207 -226 -224 -241 0.33"]}, "run_times": ["r²SCAN ground state, with core levels and field gradients, in VASP, 2 runs (167 to 168 atoms): 628 to 706 s each on 16 vCPUs (AMD EPYC, Intel Xeon).", "LAK ground state, with core levels and field gradients, in VASP (167 atoms): 783 s on 16 vCPUs (AMD EPYC).", "HSE06 ground state, with core levels and field gradients, in VASP (167 atoms): 3,145 s on 16 vCPUs (AMD EPYC)."]}